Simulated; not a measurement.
{"property": "binding energies and charge levels of a defect pair", "host": "bixbyite In₂O₃", "formula": "In2O3", "space_group": "Ia-3", "defect": "Hf on a site of In next to a vacancy of In", "symbol": "Hf_In–v_In", "method": "The defects' values and the gaps are calculated by DFT, and not measured. The main ones are the hybrid HSE06's, with PBE0's and r²SCAN's beside them where those were obtained. The program is the DFT code (and for some runs version 0.2.0), a plane-wave PAW code, at 420 eV, with one mean-value k-point in each supercell. In every functional the cell is held at r²SCAN's lattice, and the host's sites and the distances between them are r²SCAN's. At each charge r²SCAN relaxed many starts in the small cell (sites, bonds made or broken, spins and random moves), and the best of those in the main cell. HSE06 then relaxed the best few at the charges that might be stable, with further starts where a carrier might settle on one atom. PBE0, whose gap is wider, relaxed HSE06's lowest states again. Charged cells have Kumagai and Oba's correction (Phys. Rev. B 89, 195205), by our own code, with the static permittivity. Band edges are the perfect crystal's in the same functional, a hybrid's from a coarse mesh plus r²SCAN's change to a fine one, and they aren't shifted to the measured gap. As a check of the size, r²SCAN's lowest structures were relaxed again in the large cell. There is no spin–orbit coupling, dispersion term or vibrational energy. Each run's spin is collinear and fixed. Open shells with no net spin were tried only on dangling bonds in a covalent crystal, or where some moments had turned over by themselves. Holes on separate anions were mostly tried only with parallel spins, so their net spin is undecided.", "known_error": "Against 60 measured levels of pairs, most of them in Si and none a deep one in an oxide, this method's HSE06 missed by 0.09 eV on average and by at most 0.42, so close levels or spins may be in the wrong order, and 14 of the 60 came out metastable or at or beyond a band's edge. Against 18 measured binding energies HSE06 missed by 0.21 eV on average and by at most 0.74, nearly always binding too strongly. Other functionals' values weren't checked against measurements. Levels in wide-gap oxides and nitrides are probably less sure, since they move with the share of exact exchange. The large cell moved about 95% of r²SCAN's levels and bindings by 0.09 eV or less, though it tends to move a layered host's further. Searching 61 defects again, with three times the random moves, found a lower state in HSE06 for 5 of them, by 0.2 to 0.5 eV, and at 7 of 183 stable charges.", "definitions": "The two parts are nearest neighbours of their kinds of site, and an interstitial lies beside its partner or on an atom beside it. A binding energy is the separate parts' energy less the pair's, so it's positive where they attract. At a fixed charge the parts share it in the cheapest way that their counted states allow, which may leave a hole (h⁺) or an electron (e⁻) to the crystal. At a given Fermi level each has its own stable charge, and electrons come and go at that level. A neutral defect is the lowest of its neutral state and its charged ones with their carriers given to the crystal, at the band's edge or self-trapped. Each charge has the lowest sites, shape and spin that were found for it, so a level may join states on unlike sites. Levels are thermodynamic. Stable charges, structures and unlabelled values are HSE06's. A level at or just beyond an edge is of a localised state, and may lie inside the real gap, above all where HSE06's is too narrow. Another functional's values are for the same charges, from its own valence band, and may lie outside its own gap. They're left out where no such state was obtained in it, or its lowest isn't counted. A state isn't counted if a carrier has over 30% of its weight spread on the far half of the atoms, so shallow, hydrogen-like levels are missing, and such a donor or acceptor shows as charged across the gap. Nor is one in which the host breaks down at an extreme charge, by joining its anions with more holes than the parts bring or by further atoms leaving their sites, though most that have a milder charge's shape do count, as do most pairs with v_O at +2. Such states weren't searched in full. A state's energy is its cell's less the perfect cell's, with its electrons exchanged at the valence band's top and no reservoir for its atoms. Its nearest atoms are in Å from its middle. An atom's moment is the spin in its share of the cell, which can be a neighbour's dangling bond's. A small v is a vacancy.", "notes_with_values_in_HSE06_unless_they_name_another_method": ["Some of these results are doubtful; see the notes after them."], "band_gap_eV": {"HSE06": 2.6, "PBE0": 3.3, "r2SCAN": 1.66}, "binding_energies": {"at_fixed_charge": [{"reaction": "Hf_In(+1) + v_In(+1) → Hf_In–v_In(+2)", "binding_eV": {"HSE06": 0.2, "PBE0": 0.2}}, {"reaction": "Hf_In(+1) + v_In(0) → Hf_In–v_In(+1)", "binding_eV": {"HSE06": 0.53, "PBE0": 0.53, "r2SCAN": 0.52, "r2SCAN_in_the_large_cell": 0.54}}, {"reaction": "Hf_In(+1) + v_In(-3) → Hf_In–v_In(-2)", "binding_eV": {"HSE06": 1.5, "PBE0": 1.5, "r2SCAN": 1.52, "r2SCAN_in_the_large_cell": 1.5}}], "by_fermi_level_in_HSE06": [{"fermi_level": "the host's own trapped hole's", "reaction": "Hf_In(+1) + v_In(+2) + e⁻ → Hf_In–v_In(+2)", "binding_eV": {"HSE06": -0.25}}, {"fermi_level": "mid-gap", "reaction": "Hf_In(+1) + v_In(0) → Hf_In–v_In(+1)", "binding_eV": {"HSE06": 0.53}}, {"fermi_level": "the conduction band's bottom", "reaction": "Hf_In(+1) + v_In(-3) → Hf_In–v_In(-2)", "binding_eV": {"HSE06": 1.5}}], "between_neutral_defects_in_HSE06": {"binding_eV": {"HSE06": 1.24}, "with_their_carriers_in_the_crystal": ["Hf_In(+1)"]}}, "stable_charges_in_HSE06": [2, 1, -2], "charge_transition_levels": [{"transition": "(+2/+1)", "above_valence_band_eV": {"HSE06": 0.49, "PBE0": 0.88}, "below_conduction_band_in_HSE06_eV": 2.11}, {"transition": "(+1/-2)", "above_valence_band_eV": {"HSE06": 1.76, "PBE0": 2.14, "r2SCAN": 0.97, "r2SCAN_in_the_large_cell": 0.98}, "below_conduction_band_in_HSE06_eV": 0.84}], "levels_of_metastable_charges_between": [{"transition": "(+1/0)", "above_valence_band_eV": {"HSE06": 1.9, "r2SCAN": 1.06}, "below_conduction_band_in_HSE06_eV": 0.7}, {"transition": "(0/-1)", "above_valence_band_eV": {"HSE06": 1.91, "r2SCAN": 1.02}, "below_conduction_band_in_HSE06_eV": 0.69}, {"transition": "(-1/-2)", "above_valence_band_eV": {"HSE06": 1.48, "r2SCAN": 0.83}, "below_conduction_band_in_HSE06_eV": 1.12}], "parts_alone": {"Hf_In": {"stable_charges_in_HSE06": [1], "charge_transition_levels": []}, "v_In": {"stable_charges_in_HSE06": [2, 1, 0, -3], "charge_transition_levels": [{"transition": "(+2/+1)", "above_valence_band_eV": {"HSE06": 0.56, "PBE0": 0.95, "r2SCAN": -0.13, "r2SCAN_in_the_large_cell": -0.11}, "below_conduction_band_in_HSE06_eV": 2.04}, {"transition": "(+1/0)", "above_valence_band_eV": {"HSE06": 0.83, "PBE0": 1.21, "r2SCAN": 0.29, "r2SCAN_in_the_large_cell": 0.33}, "below_conduction_band_in_HSE06_eV": 1.78}, {"transition": "(0/-3)", "above_valence_band_eV": {"HSE06": 2.08, "PBE0": 2.47, "r2SCAN": 1.3, "r2SCAN_in_the_large_cell": 1.3}, "below_conduction_band_in_HSE06_eV": 0.52}], "levels_of_metastable_charges_between": [{"transition": "(0/-1)", "above_valence_band_eV": {"HSE06": 2.13, "PBE0": 2.52, "r2SCAN": 1.32, "r2SCAN_in_the_large_cell": 1.31}, "below_conduction_band_in_HSE06_eV": 0.47}, {"transition": "(-1/-2)", "above_valence_band_eV": {"HSE06": 2.35, "PBE0": 2.73, "r2SCAN": 1.36, "r2SCAN_in_the_large_cell": 1.39}, "below_conduction_band_in_HSE06_eV": 0.25}, {"transition": "(-2/-3)", "above_valence_band_eV": {"HSE06": 1.77, "PBE0": 2.16, "r2SCAN": 1.23, "r2SCAN_in_the_large_cell": 1.21}, "below_conduction_band_in_HSE06_eV": 0.83}]}}, "states": [{"method": "HSE06", "charge": 2, "stable_for_fermi_levels_eV": [0.0, 0.49], "net_spin_μB": 2, "structure": "One Hf lies on a 6-fold site of In, with 6 O at 2.04 to 2.23 Å. A 6-fold site of In is empty, 3.27 Å from the Hf. Of the host's other atoms, these have drawn together: O–O from 2.96 to 1.30 Å. Of the host's other atoms, these have drawn apart: In–O from 2.23 to 3.15 Å and O–In from 2.23 to 3.16 Å. Its largest moments, in μB, are 0.92 on O, 0.49 on O and 0.47 on O.", "energy_eV": {"HSE06": -4519.419}, "of_which_Kumagai_Oba_correction_eV": 0.34, "nearest_atoms": ["Hf -1.06 1.23 0.18", "O 2.81 -0.80 -0.68", "O 2.83 -1.68 0.28", "O -0.20 0.33 -1.43", "O 0.10 0.28 1.57", "O -2.44 -0.21 0.84", "O 0.16 2.84 0.85", "O -2.06 2.40 -1.33", "O -2.50 2.46 1.36", "O -0.13 -2.74 1.08", "O 0.16 -2.65 -1.98"], "next_state_found": {"method": "HSE06", "higher_by_eV": {"HSE06": 0.48}, "net_spin_μB": 2, "structure": "One Hf lies on a 6-fold site of In, with 5 O at 1.96 to 2.15 Å. A 6-fold site of In is empty, 3.44 Å from the Hf. Of the host's other atoms, these have drawn together: O–O from 2.96 to 1.30 Å. Of the host's other atoms, these have drawn apart: O–In from 2.23 to 3.20 Å. Its largest moments, in μB, are 0.91 on O, 0.49 on O and 0.47 on O."}}, {"method": "HSE06", "charge": 1, "stable_for_fermi_levels_eV": [0.49, 1.76], "net_spin_μB": 1, "structure": "One Hf lies on a 6-fold site of In, with 6 O at 2.01 to 2.25 Å. A 6-fold site of In is empty, 3.26 Å from the Hf. Of the host's other atoms, these have drawn together: O–O from 2.96 to 1.30 Å. Of the host's other atoms, these have drawn apart: In–O from 2.23 to 3.15 Å and O–In from 2.23 to 3.17 Å. Its largest moments, in μB, are 0.49 on O and 0.47 on O.", "energy_eV": {"HSE06": -4518.926}, "of_which_Kumagai_Oba_correction_eV": 0.01, "nearest_atoms": ["Hf -1.06 1.23 0.18", "O 2.83 -1.66 0.30", "O 2.83 -0.78 -0.66", "O -0.19 0.38 -1.42", "O 0.09 0.29 1.58", "O -2.44 -0.20 0.85", "O 0.16 2.84 0.86", "O -2.07 2.41 -1.32", "O -2.51 2.46 1.37", "O -0.15 -2.76 1.14", "O 0.15 -2.68 -1.92"], "next_state_found": {"method": "HSE06", "higher_by_eV": {"HSE06": 0.22}, "net_spin_μB": 1, "structure": "One Hf lies on a 6-fold site of In, with 6 O at 1.96 to 2.21 Å. A 6-fold site of In is empty, 3.88 Å from the Hf. Of the host's other atoms, these have drawn together: O–O from 2.96 to 1.30 Å. Of the host's other atoms, these have drawn apart: In–O from 2.23 to 3.16 Å and In–O from 2.23 to 3.16 Å. Its largest moments, in μB, are 0.48 on O and 0.48 on O."}}, {"method": "HSE06", "charge": 0, "stable_for_fermi_levels_eV": null, "net_spin_μB": 0, "structure": "One Hf lies on a 6-fold site of In, with 6 O at 2.00 to 2.24 Å. A 6-fold site of In is empty, 3.28 Å from the Hf. Of the host's other atoms, these have drawn together: O–O from 2.96 to 1.46 Å. Of the host's other atoms, these have drawn apart: In–O from 2.23 to 3.08 Å and O–In from 2.23 to 3.11 Å.", "energy_eV": {"HSE06": -4517.027}, "of_which_Kumagai_Oba_correction_eV": 0}, {"method": "HSE06", "charge": -1, "stable_for_fermi_levels_eV": null, "net_spin_μB": 1, "structure": "One Hf lies on a 6-fold site of In, with 6 O at 1.97 to 2.24 Å. A 6-fold site of In is empty, 3.30 Å from the Hf. Its largest moments, in μB, are 0.89 on O.", "energy_eV": {"HSE06": -4515.118}, "of_which_Kumagai_Oba_correction_eV": 0.249}, {"method": "HSE06", "charge": -2, "stable_for_fermi_levels_eV": [1.76, 2.6], "net_spin_μB": 0, "structure": "One Hf lies on a 6-fold site of In, with 6 O at 1.97 to 2.24 Å. A 6-fold site of In is empty, 3.31 Å from the Hf.", "energy_eV": {"HSE06": -4513.638}, "of_which_Kumagai_Oba_correction_eV": 0.752, "nearest_atoms": ["Hf 1.09 -0.02 -1.24", "O 0.59 1.42 0.02", "O 0.16 -1.57 -0.28", "O 2.70 -0.85 -0.23", "O 2.61 0.91 -2.41", "O 0.38 -1.26 -2.89", "O -0.11 1.39 -2.52", "O -2.54 1.17 -0.35", "O 0.38 -1.15 2.84", "O -2.69 -1.46 2.41", "O -2.26 1.62 2.72"], "next_state_found": {"method": "HSE06", "higher_by_eV": {"HSE06": 0.24}, "net_spin_μB": 0, "structure": "One Hf lies on a 6-fold site of In, with 6 O at 1.97 to 2.25 Å. A 6-fold site of In is empty, 3.30 Å from the Hf."}}], "search": {"charges_tried": [-4, -3, -2, -1, 0, 1, 2, 3, 4], "r2SCAN_relaxations_in_the_small_cell": 498, "r2SCAN_relaxations_in_the_main_cell": 50, "HSE06_relaxations": 38}, "host_crystal": {"lattice": "relaxed in r²SCAN", "primitive_cell_Å": ["5.0785 5.0785 5.0785", "5.0785 -5.0785 -5.0785", "-5.0785 5.0785 -5.0785"], "atoms_Å": ["In 0.0000 0.0000 0.0000", "In 0.0000 5.0785 0.0000", "In 0.0000 0.0000 -5.0785", "In 5.0785 0.0000 0.0000", "In -2.1945 5.0785 -2.5393", "In 7.2731 0.0000 -2.5393", "In 2.1945 0.0000 -2.5393", "In 2.8840 5.0785 -2.5393", "In 2.5393 2.8840 0.0000", "In 2.5393 2.1945 -5.0785", "In 7.6178 2.1945 0.0000", "In -2.5393 2.8840 -5.0785", "In 0.0000 2.5393 -7.2731", "In 5.0785 2.5393 2.1945", "In 5.0785 2.5393 -2.8840", "In 0.0000 2.5393 -2.1945", "O 0.9685 1.4232 -3.7361", "O 4.1100 3.6553 -1.3424", "O -0.9685 3.6553 -3.7361", "O 6.0471 1.4232 -1.3424", "O 0.9685 8.7339 -1.3424", "O 4.1100 -3.6553 -3.7361", "O -0.9685 6.5017 -1.3424", "O 6.0471 -1.4232 -3.7361", "O 1.3424 6.0471 -3.6553", "O 3.7361 -0.9685 -1.4232", "O 1.3424 4.1100 -1.4232", "O 3.7361 0.9685 -3.6553", "O 3.7361 6.0471 3.6553", "O 1.3424 -0.9685 -8.7339", "O 3.7361 4.1100 1.4232", "O 1.3424 0.9685 -6.5017", "O 1.4232 6.4210 0.9685", "O 3.6553 -1.3424 -6.0471", "O 3.6553 6.4210 -0.9685", "O 1.4232 -1.3424 -4.1100", "O 3.6553 3.7361 -4.1100", "O 1.4232 1.3424 -0.9685", "O 1.4232 3.7361 -6.0471", "O 3.6553 1.3424 0.9685"], "static_permittivity_in_r2SCAN_xx_yy_zz": [10.5, 10.5, 10.5], "supercells": {"small": {"atoms": 80, "nearest_image_Å": 10.2}, "main": {"atoms": 160, "nearest_image_Å": 14.4, "matrix": [[-1, 1, 0], [-1, -1, -2], [-1, -2, -1]], "k_point": [-0.02, 0.52, -0.25]}, "large": {"atoms": 320, "nearest_image_Å": 17.6}}}, "notes_on_the_results": {"notes_with_values_in_HSE06_unless_they_name_another_method": ["Hf_In–v_In(+2) is metastable: in r²SCAN the same atoms are 0.26 eV lower as another defect, which isn't counted and wasn't itself searched. There: One O lies 0.92 Å from a 6-fold site of In, with 2 O at 1.45 to 1.46 Å. One Hf lies on a 6-fold site of In, with 6 O at 1.98 to 2.22 Å. A 4-fold site of O is empty, 1.96 Å from the O and 5.17 Å from the Hf. Those two atoms are 4.01 Å apart.", "Hf_In–v_In(+2) has more bonds between the host's anions than at -2, so its further holes may be held by the rearranged host as much as by the defect.", "Hf_In–v_In(+1) has more bonds between the host's anions than at -2, so its further holes may be held by the rearranged host as much as by the defect.", "Hf_In–v_In(+2) has a state in which atoms of the host have joined or left their sites to take the further holes, which isn't counted. It would lie under the less positive charges for a Fermi level below 0.87 eV. The state that is given lies 0.38 eV above it.", "Hf_In–v_In(+3) has a state in which atoms of the host have joined or left their sites to take the further holes, which isn't counted. It would lie under the less positive charges for a Fermi level below 0.53 eV.", "Hf_In–v_In(+4) has a state in which atoms of the host have joined or left their sites to take the further holes, which isn't counted. It would lie under the less positive charges for a Fermi level below 0.26 eV.", "v_In(+2) is metastable: in r²SCAN the same atoms are 0.21 eV lower as another defect, which isn't counted and wasn't itself searched. There: One O lies 0.93 Å from a 6-fold site of In, with 2 O at 1.32 to 1.39 Å. A 4-fold site of O is empty, 2.07 Å from the O. Of the host's other atoms, these have drawn apart: In–O from 2.21 to 2.97 Å. Its largest moments, in μB, are 0.36 on O, 0.30 on O and 0.17 on O.", "v_In(+2) has another spin within 0.1 eV, so its spin is undecided.", "v_In(+2) has more bonds between the host's anions than at -3, so its further holes may be held by the rearranged host as much as by the defect.", "v_In(+1) has more bonds between the host's anions than at -3, so its further holes may be held by the rearranged host as much as by the defect.", "v_In(+1) has a state in which atoms of the host have joined or left their sites to take the further holes, which isn't counted. It would lie under the less positive charges for a Fermi level below 1.14 eV. The state that is given lies 0.32 eV above it.", "v_In(+2) has a state in which atoms of the host have joined or left their sites to take the further holes, which isn't counted. It would lie under the less positive charges for a Fermi level below 0.83 eV. The state that is given lies 0.27 eV above it.", "In HSE06 the host traps a hole by itself, 0.11 eV from the band's edge, so a further one that a defect holds no more than 0.05 eV deeper isn't counted."]}, "run_times": ["search of many r²SCAN relaxations, four at a time, in the small cell, 14 runs (79 to 80 atoms): 310 to 4,326 s each on 16 vCPUs (AMD EPYC).", "r²SCAN relaxation, in the main cell, 51 runs: 64 to 622 s each on 8 vCPUs (AMD EPYC, Intel Xeon).", "HSE06 band edges, in the primitive cell (40 atoms): 15 s on 32 vCPUs (AMD EPYC).", "r²SCAN band edges, in the primitive cell, 2 runs (40 atoms): 7 to 12 s each on 32 vCPUs (AMD EPYC).", "HSE06 relaxation, in the main cell, 39 runs: 6 to 35 s each on one H100.", "r²SCAN relaxation, in the large cell: 54 s on 32 vCPUs (AMD EPYC).", "r²SCAN relaxation, in the large cell, 3 runs: 7 to 14 s each on one H100.", "PBE0 relaxation, in the main cell, 4 runs: 6 to 13 s each on one H100.", "PBE0 band edges, in the primitive cell (40 atoms): 12 s on 32 vCPUs (AMD EPYC)."]}